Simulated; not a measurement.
{"formula": "V2IrGa", "space_group": "Immm", "property": "electric field gradients and quadrupole couplings", "method": {"name": "r²SCAN", "program": "dft", "known_error": "These runs use the DFT code's usual PAW data, as the ground state did."}, "notes": ["The gradients are for atoms at rest. Vzz is the tensor's principal value of largest size. A coupling is the size of eQVzz/h, for the isotope's tabulated quadrupole moment Q (Stone, IAEA, INDC(NDS)-0833, 2021).", "Spin–orbit coupling is left out, which can move the gradients at and beside Ir. In our tests it moved some heavy elements' by next to nothing, and Bi's in Bi₂Se₃ by over half.", "The gradients are those of the magnetic state, whose order, uneven filling of the orbitals or slight distortion can give a site a gradient or an asymmetry that the structure's symmetry forbids. Where it makes a site's atoms differ, the largest is given. An NQR line leaves out the hyperfine field of that order, which would split it.", "The remaining notes are on the crystal's structure and ground state.", "r²SCAN can give a metal moments that are too large, or that the real one lacks, and can choose the wrong order."], "caution": "Some of these results are doubtful; see the notes after them.", "structure": {"cell": {"a": 3.071, "b": 4.1, "c": 8.687}, "sites": [["V", "4i", 0, 0, 0.2453], ["Ir", "2b", 0, 0.5, 0.5], ["Ga", "2d", 0.5, 0, 0.5]], "relaxed_in": "r²SCAN", "starting_structure": "a calculated one from the Alexandria database"}, "values": {"sites": {"V": {"Vzz_1e21_V_per_m2": -2.31, "asymmetry": 0.83, "isotope": "51V", "quadrupole_coupling_size_MHz": 2.91, "highest_NQR_line_MHz": 0.578}, "Ir": {"Vzz_1e21_V_per_m2": 32.1, "asymmetry": 0.39, "Vzz_axis": "along a", "isotope": "191Ir", "quadrupole_coupling_size_MHz": 634, "highest_NQR_line_MHz": 325}, "Ga": {"Vzz_1e21_V_per_m2": 4.0, "asymmetry": 0.4, "isotope": "69Ga", "quadrupole_coupling_size_MHz": 16.6, "highest_NQR_line_MHz": 8.5}}}, "ground_state": {"method": "r²SCAN", "program": "dft", "energy_above_hull_meV_per_atom": 76, "magnetic_order": "antiferromagnetic"}, "notes_on_the_results": {"notes": ["By Löwdin's projections in the DFT code, Ir's d orbitals hold 8.01 electrons, and dxy + dx²−y² − (dxz + dyz)/2 − dz² is +0.11, with z along the axis of Vzz. These counts move charge from anions to cations, so they compare only between sites with like neighbours, and to about 0.03 electron. A positive imbalance makes Vzz more positive, but uneven p orbitals, which aren't counted, often outweigh it.", "The gradient at Ir is less sure than the known error says.", "At V and Ga, a coarser mesh of k-points may change the gradient by up to a quarter, or by 0.04 × 10²¹ V/m² where it is small.", "Where the asymmetry is near 1, Vzz's sign and axis say little."]}, "run_times": {"this_property": ["r²SCAN single point with electric field gradients (8 atoms, 3,570 k-points, spin-polarised): 3.6 min on 16 vCPUs (Intel Xeon).", "r²SCAN single point with electric field gradients on a coarser k-mesh as a check (8 atoms, 1,650 k-points, spin-polarised): 47 s on 16 vCPUs (Intel Xeon).", "r²SCAN single point (8 atoms, 1,920 k-points, spin-polarised): 31 s on 16 vCPUs (AMD EPYC).", "Together these used 79 vCPU-minutes."]}}